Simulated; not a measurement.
{"material": "TiH₂ on 4H-SiC(000-1)", "family": "contacts to silicon carbide", "design": {"semiconductor": "4H-SiC", "face": "(000-1)", "contact": "TiH2"}, "name": "TiH₂ on 4H-SiC(000-1)", "semiconductor": "4H-SiC", "semiconductor_face": "(000-1)", "contact": "TiH2", "contact_structure": "relaxed from COD 2310984", "contact_space_group": "I4/mmm", "spin": "none, so any magnetic order is left out", "terminating_element": null, "segregated_element": null, "method": "Periodic cells of alternating semiconductor and contact, each with two interfaces and its own orientation of the contact, which takes the strain. The learned potential PET-MAD chose each cell's endings and arrangement. Our DFT code then relaxed all but the semiconductor's middle in r²SCAN (PAW, 480 eV). A barrier joins r²SCAN's Fermi level to the bulk's HSE06 band edges through the electrostatic potential in that middle, with spin–orbit coupling in the valence edge. It is the named face's, and the interface energy is the mean of that face's and the opposite one's. The interface energy is against the bulk semiconductor and the strained contact, whose strain energy is the learned potential's, at the chemical potentials given, which are in the middle of any range that is left free, and against the pure element for any added atoms. That with no reservoir has each cell at the potentials that favour it least, of those that the two crystals allow. A relaxation has settled once its forces are under 0.12 eV/Å and the next step promises under 0.03 eV, or once they are under 0.35 eV/Å and two steps have gained under 0.03 eV.", "check_against_measurements": {"summary": "This method failed its comparison with measurements on such contacts. Against 8 published barriers of cleanly laid or reacted contacts on bare 6H-SiC, it was 0.39 eV off (root mean square), and 0.18 eV too high on average. Seven more, on oxygen-covered 3C-SiC, were 0.71 eV too low. Over all 15, the difference between two contacts was 0.51 eV off, which is worse than the 0.41 eV of predicting none, and had the right sign in only 12 of 23 pairs that differ by 0.2 eV or more. Most compounds, and interface energies, are unchecked. The calculated gaps are 0.11 to 0.14 eV under the measured ones in Hara's thesis (Kyoto University). So these values are this method's, and aren't known to be a real contact's.", "properties": {}}, "notes": ["with one cell, the barrier is that of the arrangement found, and another search could give a different one", "on this polar face the barrier is rough, as the potential's slope in the semiconductor's middle is followed in a straight line to the face", "every interface is clean and at 0 K; the search lets the outer 3 to 4 Å of each crystal mix, which for a reactive metal can take up most or all of the contact, as that may be only 11 Å thick", "the search is short and can miss the lowest arrangement, and the barriers have no image lowering or band bending", "the k-mesh is shifted to leave out the zone's centre, so states at a band's very edge aren't sampled; a negative barrier means that the Fermi level lies in the band, and its size is rough", "VASP supplied the band edges' small steps from the k-mesh to the true extrema, and the spin–orbit shift", "the search could add or remove outer atoms, so the element that meets the contact needn't be the one that usually ends this face"], "caution": "Some of these results are doubtful; see the notes after them.", "electron_barrier_eV": 0.31, "hole_barrier_eV": 2.82, "hse06_band_gap_eV": 3.14, "interface_energy_J_per_m2": 0.86, "interface_energy_with_no_reservoir_J_per_m2": 1.53, "values_are": "means over the cells", "cells_without_a_result": 0, "barrier_standard_error_eV": 0.27, "barrier_standard_error_is": "from the 0.27 eV by which such a contact's cells usually scatter", "chemical_potentials_against_the_elements_eV": {"Si": -0.36, "C": -0.36, "Ti": -0.82, "H": -0.41}, "cells": [{"contact_face": "(101)", "contact_strains_percent": [1.4, -3.7], "area_angstrom2": 24.6, "formula": "C27H31Si27Ti18", "electron_barrier_eV": 0.31, "hole_barrier_eV": 2.82, "interface_energy_J_per_m2": 0.86, "rough_electron_barrier_at_the_opposite_face_eV": 0.61, "k_mesh": [6, 6, 1], "largest_force_eV_per_angstrom": 0.083, "relaxation_settled": true, "thickest_mixed_layer_angstrom": 0.0, "contact_atoms": 49, "contact_atoms_over_3.6_angstrom_from_the_semiconductors": 36, "structure_from_the_learned_potential": {"lattice_angstrom": [[4.614, 2.664, 0.0], [-4.614, 2.664, 0.0], [-3.089, 0.05, 37.318]], "species": ["H", "H", "H", "Ti", "Ti", "Ti", "H", "H", "H", "H", "H", "H", "Ti", "Ti", "Ti", "H", "Si", "Si", "Si", "C", "C", "C", "Si", "Si", "Si", "C", "C", "C", "Si", "Si", "Si", "C", "C", "C", "Si", "Si", "Si", "C", "C", "C", "Si", "Si", "Si", "C", "C", "C", "Si", "Si", "Si", "C", "C", "C", "Si", "Si", "Si", "C", "C", "C", "Si", "Si", "Si", "C", "C", "C", "Si", "Si", "Si", "C", "C", "C", "Ti", "Ti", "Ti", "H", "H", "H", "H", "H", "H", "Ti", "Ti", "Ti", "H", "H", "H", "H", "H", "H", "Ti", "Ti", "Ti", "H", "H", "H", "H", "H", "H", "Ti", "Ti", "Ti", "H", "H", "H"], "cartesian_positions_angstrom": [[-0.004, 1.772, -15.651], [1.534, 4.436, -15.651], [-1.542, 4.436, -15.647], [-1.542, 2.658, -14.978], [1.53, 2.666, -14.978], [-4.613, 2.666, -14.978], [-3.075, 3.552, -14.309], [3.073, 3.546, -14.309], [-0.005, 3.552, -14.308], [-1.535, 2.662, -13.125], [1.539, 2.664, -13.126], [-4.61, 2.664, -13.124], [-3.088, 3.543, -12.369], [-1.532, 0.91, -12.367], [0.024, 3.543, -12.368], [-1.532, 4.439, -11.978], [-1.537, 2.64, -10.354], [-4.589, 2.678, -10.353], [1.517, 2.678, -10.354], [-0.014, 3.562, -9.766], [3.077, 3.537, -9.767], [-3.061, 3.562, -9.765], [-0.004, 3.557, -7.862], [3.075, 3.551, -7.862], [-3.073, 3.557, -7.861], [-0.001, 1.779, -7.264], [1.537, 4.443, -7.264], [-1.539, 4.443, -7.258], [-0.001, 1.778, -5.348], [1.538, 4.442, -5.348], [-1.538, 4.442, -5.347], [1.537, 0.89, -4.729], [-1.538, 0.89, -4.729], [-0.0, 3.553, -4.73], [1.538, 0.888, -2.832], [-1.538, 0.888, -2.832], [0.0, 3.552, -2.832], [-1.538, 2.664, -2.209], [0.0, 0.0, -2.209], [1.538, 2.664, -2.209], [-1.538, 2.664, -0.315], [0.0, 0.0, -0.315], [1.538, 2.664, -0.315], [1.538, 0.888, 0.315], [-1.538, 0.888, 0.315], [0.0, 3.552, 0.315], [1.538, 0.888, 2.203], [-1.538, 0.888, 2.203], [0.0, 3.552, 2.203], [0.0, 1.776, 2.826], [1.538, 4.44, 2.826], [-1.538, 4.44, 2.826], [-0.0, 1.775, 4.713], [1.538, 4.439, 4.713], [-1.538, 4.439, 4.713], [1.538, 0.887, 5.356], [-1.538, 0.887, 5.356], [-0.001, 3.551, 5.356], [-1.539, 0.886, 7.225], [-3.076, 3.55, 7.225], [-0.001, 3.55, 7.225], [1.537, 2.662, 7.864], [-4.614, 2.662, 7.864], [-1.538, 2.662, 7.864], [1.539, 2.662, 9.736], [-1.537, 2.662, 9.736], [-4.613, 2.662, 9.736], [-3.075, 3.549, 10.425], [-1.537, 0.886, 10.425], [0.001, 3.549, 10.425], [-0.001, 1.776, 11.972], [-3.077, 1.776, 11.972], [3.074, 1.776, 11.972], [-0.004, -0.0, 12.64], [1.534, 2.663, 12.64], [-1.542, 2.663, 12.64], [3.063, 1.792, 13.88], [-0.012, 1.792, 13.88], [-3.088, 1.792, 13.88], [-1.553, 2.684, 14.545], [-0.015, 0.02, 14.545], [1.523, 2.684, 14.545], [-1.552, 0.907, 15.233], [1.523, 0.907, 15.233], [-0.015, 3.571, 15.233], [-0.019, 0.026, 16.478], [1.519, 2.69, 16.478], [-1.557, 2.69, 16.478], [1.518, 0.918, 17.147], [-1.558, 0.918, 17.147], [-0.02, 3.581, 17.146], [-3.095, 1.805, 17.821], [3.057, 1.805, 17.821], [-0.019, 1.805, 17.823], [1.518, 0.924, 19.078], [-1.557, 0.924, 19.078], [-0.02, 3.587, 19.078], [3.056, 1.815, 19.748], [-0.02, 1.815, 19.751], [-3.096, 1.815, 19.748], [-1.558, 2.702, 20.413], [-0.019, 0.037, 20.413], [1.52, 2.702, 20.413]]}, "structure_relaxed_in_r2scan": {"lattice_angstrom": [[4.614, 2.664, 0.0], [-4.614, 2.664, 0.0], [-3.095, 0.043, 37.365]], "species": ["H", "H", "H", "Ti", "Ti", "Ti", "H", "H", "H", "H", "H", "H", "Ti", "Ti", "Ti", "H", "Si", "Si", "Si", "C", "C", "C", "Si", "Si", "Si", "C", "C", "C", "Si", "Si", "Si", "C", "C", "C", "Si", "Si", "Si", "C", "C", "C", "Si", "Si", "Si", "C", "C", "C", "Si", "Si", "Si", "C", "C", "C", "Si", "Si", "Si", "C", "C", "C", "Si", "Si", "Si", "C", "C", "C", "Si", "Si", "Si", "C", "C", "C", "Ti", "Ti", "Ti", "H", "H", "H", "H", "H", "H", "Ti", "Ti", "Ti", "H", "H", "H", "H", "H", "H", "Ti", "Ti", "Ti", "H", "H", "H", "H", "H", "H", "Ti", "Ti", "Ti", "H", "H", "H"], "cartesian_positions_angstrom": [[0.0, 1.771, -15.639], [1.538, 4.434, -15.639], [-1.538, 4.434, -15.63], [-1.538, 2.653, -14.954], [1.532, 2.662, -14.954], [-4.608, 2.662, -14.954], [-3.072, 3.55, -14.282], [3.076, 3.543, -14.282], [-0.004, 3.55, -14.282], [-1.538, 2.656, -13.111], [1.531, 2.667, -13.11], [-4.607, 2.667, -13.11], [-3.099, 3.538, -12.331], [-1.538, 0.916, -12.332], [0.022, 3.538, -12.331], [-1.538, 4.44, -11.862], [-1.538, 2.627, -10.375], [-4.584, 2.68, -10.375], [1.507, 2.68, -10.375], [-0.02, 3.562, -9.749], [3.076, 3.528, -9.749], [-3.056, 3.562, -9.749], [-0.005, 3.554, -7.873], [3.076, 3.545, -7.873], [-3.071, 3.554, -7.873], [0.0, 1.775, -7.252], [1.538, 4.438, -7.252], [-1.538, 4.439, -7.24], [0.0, 1.776, -5.356], [1.538, 4.439, -5.356], [-1.538, 4.439, -5.351], [1.537, 0.887, -4.719], [-1.538, 0.888, -4.72], [0.001, 3.551, -4.72], [1.538, 0.888, -2.832], [-1.538, 0.888, -2.832], [0.0, 3.552, -2.832], [-1.538, 2.664, -2.209], [0.0, 0.0, -2.209], [1.538, 2.664, -2.209], [-1.538, 2.664, -0.315], [0.0, 0.0, -0.315], [1.538, 2.664, -0.315], [1.538, 0.888, 0.315], [-1.538, 0.888, 0.315], [0.0, 3.552, 0.315], [1.538, 0.888, 2.203], [-1.538, 0.888, 2.203], [0.0, 3.552, 2.203], [0.0, 1.776, 2.826], [1.538, 4.44, 2.826], [-1.538, 4.44, 2.826], [-0.001, 1.777, 4.72], [1.537, 4.441, 4.72], [-1.538, 4.44, 4.72], [1.537, 0.889, 5.351], [-1.539, 0.889, 5.351], [-0.001, 3.553, 5.351], [-1.539, 0.889, 7.24], [-3.077, 3.553, 7.24], [-0.001, 3.552, 7.24], [1.537, 2.665, 7.858], [-4.615, 2.665, 7.858], [-1.539, 2.665, 7.858], [1.536, 2.666, 9.75], [-1.54, 2.666, 9.75], [-4.616, 2.666, 9.75], [-3.078, 3.553, 10.386], [-1.54, 0.89, 10.386], [-0.002, 3.553, 10.386], [-0.002, 1.78, 11.906], [-3.079, 1.78, 11.906], [3.074, 1.78, 11.906], [-0.004, 0.006, 12.624], [1.534, 2.67, 12.624], [-1.542, 2.67, 12.624], [3.068, 1.793, 13.848], [-0.008, 1.793, 13.848], [-3.084, 1.793, 13.848], [-1.546, 2.683, 14.554], [-0.008, 0.019, 14.554], [1.529, 2.683, 14.554], [-1.547, 0.909, 15.243], [1.528, 0.909, 15.243], [-0.01, 3.573, 15.243], [-0.013, 0.027, 16.498], [1.525, 2.691, 16.498], [-1.551, 2.691, 16.498], [1.524, 0.917, 17.183], [-1.552, 0.917, 17.183], [-0.014, 3.58, 17.182], [-3.09, 1.805, 17.863], [3.061, 1.805, 17.863], [-0.015, 1.805, 17.865], [1.52, 0.92, 19.12], [-1.555, 0.92, 19.12], [-0.017, 3.583, 19.12], [3.058, 1.808, 19.801], [-0.018, 1.808, 19.804], [-3.094, 1.808, 19.801], [-1.556, 2.697, 20.466], [-0.018, 0.033, 20.467], [1.52, 2.697, 20.466]]}}], "notes_on_the_results": {"notes": ["the search could add or remove atoms at the chemical potentials given, as if from a reservoir, and the interface energy includes what that gained; had the two crystals been their only source, with pure elements left over, the same cells would give 1.53 J/m², or less if those elements reacted in turn", "the learned potential has this contact's own cell up to 6% from r²SCAN's, so its choice of cells, and the strain energy that the interface energy rests on, are less sure"]}, "run_times": ["structure search with the learned potential PET-MAD, 2 runs (103 to 224 atoms): 640 to 1,376 s each on 16 vCPUs (AMD EPYC).", "r²SCAN relaxation in our DFT code (103 atoms): 143 s on 16 vCPUs (Intel Xeon).", "r²SCAN single point in our DFT code (103 atoms): 285 s on 16 vCPUs (Intel Xeon)."]}